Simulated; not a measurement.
{"fragment": "CCN", "formula": "C2N", "face": "γ-TiAl(110)", "about": "Part of a survey of atoms and small clusters of C, B, Si and P, some with N or O, which a precursor or co-reactant might leave in the thermal atomic layer deposition of TiAl on itself. The slab was cut from the crystal at rev-vdW-DF2's lattice (a = 2.808, c = 4.064 Å), and is 8.4 Å thick, with its lowest 57% of atoms held and Al outermost. Its indices are those of the usual four-atom cell, whose a is √2 times that one. In rev-vdW-DF2 it had the lowest surface energy, by only 1 to 3%, of 8 endings of 5 low-index faces that aren't polar, each in its smallest cell, at chemical potentials midway between those of the film's equilibria with its two neighbouring solids. In rev-vdW-DF2's tests of this slab with Cl, CO and an adatom, a finer k-mesh than the energies' moved an energy of adsorption by up to 0.02 eV (1.3%), a wider cell (where the site was the same) by 0.02 eV (1.4%), and more held layers by 0.09 eV (6.0%), where the percentages are of those energies' mean size. The film is taken to be this form of the crystal, though it may grow in another, or be amorphous. The clean slab has no moment in rev-vdW-DF2, but r²SCAN+rVV10 has a magnetic state that is 5 meV an atom lower, which isn't used.", "method": "Plane-wave PAW DFT. rev-vdW-DF2 made the structures and vibrations, from starts that learned potentials proposed, and r²SCAN+rVV10, optB88-vdW and RPBE are single points on those structures. optB88-vdW is close kin to rev-vdW-DF2, so their agreement shows little, and RPBE has no dispersion, so it binds large fragments too weakly. A star marks what is adsorbed. Each fragment is alone in its cell on a clean face, where a film that grows is crowded and rough. Energies are electronic, with no zero-point energy unless they say so. The slab is Al48Ti36, with its lowest 48 atoms held, in a cell of 1.37 nm² by 22.5 Å, with a dipole correction. Its k-mesh is 2×2 shifted for structures and 3×3 for energies, which are extrapolated from a Gaussian smearing of 0.2 eV. Each energy had a search for lower electronic states. rev-vdW-DF2's also tested for a magnet, and the other methods have spin only where it found one. Free molecules and solids were relaxed in rev-vdW-DF2 too, in cells and meshes of their own, and each method has one cutoff for them and the slab. Atoms count as bonded within 1.22 times the sum of their covalent radii plus 0.1 Å, and hollows of different stacking aren't told apart. Wavenumbers are with the slab held still, so by the reduced mass the stretch of a bond to one of its atoms is too low, by up to about half where that atom is much the lighter.", "search": "The learned potential PET-MAD relaxed 112 starts, which were made by docking it at random sites. It then tried 64 changes to the lowest. Another learned potential relaxed 144 more starts. DFT relaxed 2 of the proposed structures.", "known_errors": ["Against 9 binding energies of H, O and small molecules on Ru, Rh and Ir, derived from measurements, the mean absolute error was 0.33 eV (29% of the mean size) in rev-vdW-DF2, 0.49 (43%) in r²SCAN+rVV10, 0.33 (29%) in optB88-vdW and 0.29 (25%) in RPBE. In rev-vdW-DF2, all of them were too strong. RPBE's error is mostly that of NH₃ and two alkanes, which it binds too weakly or not at all. In rev-vdW-DF2, 7 differences between them of over 0.2 eV (0.61 on average) were 25% off, and 100% had the right sign. So rev-vdW-DF2 missed our pass mark (0.2 eV and 25%, with differences under 50% off and 85% right in sign). Trends between faces are barely tested. No measured case had a halogen, a precursor or a large ligand, or was on Mo or a compound.", "No measured case had B, Si, P, a bare cluster or a C–C scission, and the error in an energy of formation grows with each atom.", "A random 75 early fragments were searched again, about three times as hard and from another seed. In rev-vdW-DF2 that found a state over 0.1 eV lower (3% of a mean formation energy) in 6 of them, by at most 0.8 eV. The larger ones among them had had about 50 to 65 starts on PET-MAD, where later ones have 112."], "first_starts_that_became_something_else_on_PET-MAD": {"cyclo[CCN]*": 1}, "formation_energy_eV": {"reaction": "2 CH4(g) + NH3(g) → CCN* + 5.5 H2(g)", "rev-vdW-DF2": 2.39, "r²SCAN+rVV10": 2.87, "optB88-vdW": 2.3, "RPBE": 3.56, "range": "1.26 eV, 45% of their mean size (0.57 eV without RPBE)", "signs": "agree"}, "in_rev-vdW-DF2": {"bonded": "C to 2 Al and 2 Ti; C to 2 Al and 1 Ti; N to 2 Al and 2 Ti", "bonds_to_the_slab_Å": {"C1–Al(s)": [2.09, 2.1], "C1–Ti(s)": [2.14, 2.19], "C2–Al(s)": [2.1, 2.23], "C2–Ti(s)": [2.15], "N3–Al(s)": [1.98, 2.3], "N3–Ti(s)": [2.08, 2.14]}, "own_bonds_Å": {"C1–C2": 1.43, "C2–N3": 1.41}, "bader_charge_e": -3.8, "bader_charges_e": {"C1": -1.55, "C2": -0.61, "N3": -1.64}, "work_function_eV": {"clean": 4.29, "with_it": 4.23}, "d_band_centre_of_the_bonded_atoms_when_clean_eV": 1.13, "largest_move_of_a_slab_atom_Å": 0.22, "wavenumbers_cm-1": "280 351 371 427 457 486 640 908 1148", "poses_and_their_eV_above_it_on_the_structures_mesh": [["C to 2 Al and 2 Ti; C to 2 Al and 1 Ti; N to 2 Al and 2 Ti", 0.0], ["C to 2 Al and 1 Ti; C to 1 Al and 1 Ti; N to 1 Al and 2 Ti", 0.74]], "structure_Å": "C1 0.00 0.00 0.28; C2 -0.51 -1.31 0.54; N3 0.16 -2.50 0.18; Ti(s) 0.01 1.56 -1.19; Ti(s) 0.01 -1.22 -1.54; Al(s) 2.08 0.21 0.11; Al(s) -2.07 0.22 0.09; Al(s) -2.14 -2.57 0.14; Ti(s) -0.03 -4.00 -1.25; Al(s) 2.13 -2.62 0.11"}, "run_times": ["a search for a fragment's poses with the learned potential PET-MAD (87 atoms): 453 s on 16 vCPUs (AMD EPYC).", "relaxations with a learned potential, and not DFT (87 atoms): 12 s on one shared H100.", "rev-vdW-DF2 relaxation of a slab, 3 runs (84 to 87 atoms): 24 to 69 s each on 16 vCPUs (AMD EPYC).", "rev-vdW-DF2 single point on a slab, with a search for lower electronic states, 3 runs (84 to 87 atoms): 16 to 288 s each on 16 vCPUs (AMD EPYC).", "r²SCAN+rVV10 single point on a slab, with a search for lower electronic states, 2 runs (84 to 87 atoms): 80 to 212 s each on 16 vCPUs (AMD EPYC, Intel Xeon).", "optB88-vdW single point on a slab, with a search for lower electronic states, 2 runs (84 to 87 atoms): 35 to 55 s each on 16 vCPUs (AMD EPYC).", "RPBE single point on a slab, with a search for lower electronic states, 2 runs (84 to 87 atoms): 23 to 72 s each on 16 vCPUs (AMD EPYC, Intel Xeon).", "rev-vdW-DF2 force constants of an adsorbate by finite differences in the DFT code (87 atoms): 260 s on 16 vCPUs (AMD EPYC)."]}